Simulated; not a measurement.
{"formula": "Cs4I3Cl", "space_group": "Cmmm", "property": "refractive index and optical absorption", "method": {"name": "r²SCAN+rVV10 by independent particles, moved to HSE06's gap, without excitons, local fields, phonons or spin–orbit coupling", "program": "dft", "known_error": "In our tests on 54 crystals with direct gaps over 1.2 eV, it missed the refractive index measured below the gap by 3% on average, while Abbe numbers were about a quarter too high, and absorption near the edge was often only half the measured."}, "notes": ["If p, d or f levels of I form a band edge, spin–orbit coupling mixes them, which can shrink the spread between polarisations.", "The onsets rest on HSE06's gap, which is too narrow in such halides, and leave out excitons, which lower a real edge and so take back part of that error. In our tests on five, that gap lay from 1.5 eV under the measured edge of absorption to 0.3 above it.", "The remaining notes are on the crystal's structure and ground state.", "The gap of a halide in r²SCAN+rVV10 is typically 25 to 35% too narrow, by our tests.", "With spin–orbit coupling a gap in r²SCAN+rVV10 is usually too narrow, so it needn't be nearer the real one than the gap without."], "caution": "Some of these results are doubtful; see the notes after them.", "values": {"refractive_index_at_long_wavelengths": 1.68, "electronic_permittivity": 2.81, "refractive_index_at_589_nm": 1.71, "birefringence_at_long_wavelengths": 0.003, "birefringence_at_589_nm": 0.004, "abbe_number": 29, "onset_of_direct_absorption_at_1_per_μm_eV": 5.02, "onset_above_band_gap_eV": 0.11, "onset_of_direct_absorption_at_10_per_μm_eV": 5.48, "direct_absorption_at_589_nm_per_μm": 0, "efficiency_of_an_ideal_solar_cell_0.5_μm_thick_by_direct_absorption_percent": 0.0}, "structure": {"cell": {"a": 10.609, "b": 14.991, "c": 5.297}, "sites": [["Cs", "4g", 0.2305, 0, 0], ["Cs", "4j", 0, 0.2388, 0.5], ["I", "2c", 0.5, 0, 0.5], ["I", "4e", 0.25, 0.25, 0], ["Cl", "2d", 0, 0, 0.5]], "relaxed_in": "r²SCAN+rVV10", "starting_structure": "a calculated one from the Alexandria database"}, "ground_state": {"method": "r²SCAN+rVV10", "program": "dft", "energy_above_hull_meV_per_atom": 57, "magnetic_order": "none"}, "notes_on_the_results": {"notes": ["Every transition is moved up by 0.56 eV, which makes the least direct gap 4.91 eV, as in HSE06. That is also its band gap.", "The transition across r²SCAN+rVV10's least direct gap, at Γ, is allowed: its Kane energy 2|p|²/m is 1.05 eV, as a mean over polarisations (0.00 along a, 0.00 along b and 3.2 along c). Another strong transition lies only 0.11 eV higher, and isn't counted.", "Some polarisation reaches 1 per μm at 4.95 eV, and at 5.07 eV all of them do, a spread of 0.12 eV. By axis, it is first reached at 5.07 eV along a, 5.01 eV along b and 4.95 eV along c.", "Up to 12 eV, the mean ε₂, smoothed by 0.1 eV, has peaks of 3.4 at 7.2 eV, 4.7 at 8.5 eV and 1.4 at 10.8 eV.", "Spin–orbit coupling, which is left out, narrows the least direct gap by 0.28 eV, and may move the onsets by as much."]}, "run_times": {"this_property": ["HSE06 single point with band energies (8 atoms, 12 k-points, bands at 3 k-points): 6 s on 16 vCPUs (AMD EPYC).", "r²SCAN+rVV10 single point with independent-particle optics (8 atoms, 54 k-points, 115 bands, k·p interpolation between the k-points): 85 s on 4 vCPUs (Intel Xeon).", "r²SCAN+rVV10 single point with independent-particle optics (8 atoms, 54 k-points, 1 k-point for the optics, 30 empty bands): 42 s on 4 vCPUs (Intel Xeon).", "Together these used 10 vCPU-minutes."]}}